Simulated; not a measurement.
{"formula": "SrNiC", "space_group": "P4/nmm", "property": "electric field gradients and quadrupole couplings", "method": {"name": "r²SCAN+rVV10", "program": "our DFT code", "known_error": "In our tests on 74 crystals, 83 quadrupole couplings of various elements lay typically 10% from the measured ones, and within 25% four times in five, though small ones can be far off."}, "notes": ["The gradients are for atoms at rest. Vzz is the tensor's principal value of largest size. A coupling is the size of eQVzz/h, for the isotope's tabulated quadrupole moment Q (Stone, IAEA, INDC(NDS)-0833, 2021).", "The gradient at Ni is less sure than the known error says. In our repeats of gradients over 0.3 × 10²¹ V/m² that passed our other checks, our DFT code's and VASP's sizes differed by over a quarter at 17 of 48 sites of Ni and 12 of 44 of Ir, against 4% of all others."], "caution": "Some of these results are doubtful; see the notes after them.", "structure": {"origin_choice": 2, "cell": {"a": 3.472, "c": 8.769}, "sites": [["Sr", "2c", 0.25, 0.25, 0.287], ["Ni", "2a", 0.75, 0.25, 0], ["C", "2c", 0.25, 0.25, 0.8905]], "relaxed_in": "r²SCAN+rVV10", "starting_structure": "a guess, made by putting other elements into a known structure and scaling its cell"}, "values": {"sites": {"Sr": {"Vzz_1e21_V_per_m2": -8.46, "asymmetry": 0.0, "isotope": "87Sr", "quadrupole_coupling_size_MHz": 62.4, "highest_NQR_line_MHz": 10.4}, "Ni": {"Vzz_1e21_V_per_m2": 0.8, "asymmetry": 0.0, "Vzz_axis": "along c", "isotope": "61Ni", "quadrupole_coupling_size_MHz": 3.13, "highest_NQR_line_MHz": 1.57}, "C": {"Vzz_1e21_V_per_m2": 0.34, "asymmetry": 0.0}}}, "ground_state": {"method": "r²SCAN+rVV10", "program": "our DFT code", "energy_above_hull_meV_per_atom": 248, "magnetic_order": "none"}, "notes_on_the_results": {"notes": ["By Löwdin's projections, Ni's d orbitals hold 8.65 electrons, and dxy + dx²−y² − (dxz + dyz)/2 − dz² is −0.13, with z along the axis of Vzz. These counts move charge from anions to cations, so they compare only between sites with like neighbours, and to about 0.03 electron. A positive imbalance makes Vzz more positive, but uneven p orbitals, which aren't counted, often outweigh it.", "At Sr and C, a coarser mesh of k-points may change the gradient by up to a quarter, or by 0.04 × 10²¹ V/m² where it is small."]}, "run_times": {"this_property": ["Our DFT code, r²SCAN+rVV10 single point with electric field gradients (6 atoms, 3,888 k-points): 14 s on 16 vCPUs (AMD EPYC).", "Our DFT code, r²SCAN+rVV10 single point with electric field gradients (6 atoms, 1,620 k-points): 18 s on 4 vCPUs (AMD EPYC).", "Our DFT code, r²SCAN+rVV10 single point (6 atoms, 784 k-points): 16 s on 4 vCPUs (AMD EPYC).", "Together these used 6.0 vCPU-minutes."]}}